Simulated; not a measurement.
{"formula": "Ga3O3N", "space_group": "P1", "property": "electric field gradients and quadrupole couplings", "method": {"name": "r²SCAN", "program": "dft", "known_error": "In our tests on 74 crystals, 83 quadrupole couplings of various elements lay typically 10% from the measured ones, and within 25% four times in five, though small ones can be far off."}, "notes": ["The gradients are for atoms at rest. Vzz is the tensor's principal value of largest size. A coupling is the size of eQVzz/h, for the isotope's tabulated quadrupole moment Q (Stone, IAEA, INDC(NDS)-0833, 2021). A site's number counts its element's sites in the structure's order.", "The remaining notes are on the crystal's structure and ground state.", "The gap in r²SCAN is typically 20 to 30% too narrow, by our tests."], "caution": "Some of these results are doubtful; see the notes after them.", "values": {"sites": {"Ga1": {"Vzz_1e21_V_per_m2": -11.0, "asymmetry": 0.65, "Vzz_axis": "towards a neighbouring N", "isotope": "69Ga", "quadrupole_coupling_size_MHz": 45.3, "highest_NQR_line_MHz": 24.2}, "Ga2": {"Vzz_1e21_V_per_m2": -10.5, "asymmetry": 0.56, "Vzz_axis": "at 35° to its shortest bond (to N)", "isotope": "69Ga", "quadrupole_coupling_size_MHz": 43.5, "highest_NQR_line_MHz": 22.9}, "Ga3": {"Vzz_1e21_V_per_m2": -9.15, "asymmetry": 0.65, "Vzz_axis": "towards a neighbouring N", "isotope": "69Ga", "quadrupole_coupling_size_MHz": 37.8, "highest_NQR_line_MHz": 20.2}, "Ga4": {"Vzz_1e21_V_per_m2": -12.4, "asymmetry": 0.23, "Vzz_axis": "towards a neighbouring N", "isotope": "69Ga", "quadrupole_coupling_size_MHz": 51.2, "highest_NQR_line_MHz": 25.8}, "Ga5": {"Vzz_1e21_V_per_m2": 3.11, "asymmetry": 0.91, "Vzz_axis": "at 86° to its shortest bond (to O)", "isotope": "69Ga", "quadrupole_coupling_size_MHz": 12.9, "highest_NQR_line_MHz": 7.26}, "Ga6": {"Vzz_1e21_V_per_m2": -3.48, "asymmetry": 0.42, "Vzz_axis": "at 31° to its shortest bond (to O)", "isotope": "69Ga", "quadrupole_coupling_size_MHz": 14.4, "highest_NQR_line_MHz": 7.41}, "Ga7": {"Vzz_1e21_V_per_m2": -12.1, "asymmetry": 0.09, "Vzz_axis": "towards a neighbouring N", "isotope": "69Ga", "quadrupole_coupling_size_MHz": 49.9, "highest_NQR_line_MHz": 25.0}, "Ga8": {"Vzz_1e21_V_per_m2": -12.9, "asymmetry": 0.3, "Vzz_axis": "towards a neighbouring N", "isotope": "69Ga", "quadrupole_coupling_size_MHz": 53.4, "highest_NQR_line_MHz": 27.1}, "Ga9": {"Vzz_1e21_V_per_m2": -12.3, "asymmetry": 0.38, "Vzz_axis": "towards a neighbouring N", "isotope": "69Ga", "quadrupole_coupling_size_MHz": 50.7, "highest_NQR_line_MHz": 25.9}, "Ga10": {"Vzz_1e21_V_per_m2": -10.2, "asymmetry": 0.41, "Vzz_axis": "towards a neighbouring N", "isotope": "69Ga", "quadrupole_coupling_size_MHz": 42.3, "highest_NQR_line_MHz": 21.7}, "Ga11": {"Vzz_1e21_V_per_m2": -9.67, "asymmetry": 0.37, "Vzz_axis": "towards a neighbouring N", "isotope": "69Ga", "quadrupole_coupling_size_MHz": 40.0, "highest_NQR_line_MHz": 20.4}, "Ga12": {"Vzz_1e21_V_per_m2": -8.69, "asymmetry": 0.98, "isotope": "69Ga", "quadrupole_coupling_size_MHz": 35.9, "highest_NQR_line_MHz": 20.6}, "O1": {"Vzz_1e21_V_per_m2": -7.76, "asymmetry": 0.27, "isotope": "17O", "quadrupole_coupling_size_MHz": 4.8, "highest_NQR_line_MHz": 1.42}, "O2": {"Vzz_1e21_V_per_m2": -10.4, "asymmetry": 0.19, "isotope": "17O", "quadrupole_coupling_size_MHz": 6.42, "highest_NQR_line_MHz": 1.91}, "O3": {"Vzz_1e21_V_per_m2": -9.64, "asymmetry": 0.27, "isotope": "17O", "quadrupole_coupling_size_MHz": 5.97, "highest_NQR_line_MHz": 1.77}, "O4": {"Vzz_1e21_V_per_m2": -9.27, "asymmetry": 0.26, "isotope": "17O", "quadrupole_coupling_size_MHz": 5.74, "highest_NQR_line_MHz": 1.7}, "O5": {"Vzz_1e21_V_per_m2": -9.15, "asymmetry": 0.11, "isotope": "17O", "quadrupole_coupling_size_MHz": 5.66, "highest_NQR_line_MHz": 1.69}, "O6": {"Vzz_1e21_V_per_m2": -9.45, "asymmetry": 0.32, "isotope": "17O", "quadrupole_coupling_size_MHz": 5.85, "highest_NQR_line_MHz": 1.72}, "O7": {"Vzz_1e21_V_per_m2": -9.65, "asymmetry": 0.28, "isotope": "17O", "quadrupole_coupling_size_MHz": 5.97, "highest_NQR_line_MHz": 1.76}, "O8": {"Vzz_1e21_V_per_m2": -9.15, "asymmetry": 0.14, "isotope": "17O", "quadrupole_coupling_size_MHz": 5.66, "highest_NQR_line_MHz": 1.69}, "O9": {"Vzz_1e21_V_per_m2": -8.82, "asymmetry": 0.11, "isotope": "17O", "quadrupole_coupling_size_MHz": 5.46, "highest_NQR_line_MHz": 1.63}, "O10": {"Vzz_1e21_V_per_m2": -8.96, "asymmetry": 0.18, "isotope": "17O", "quadrupole_coupling_size_MHz": 5.55, "highest_NQR_line_MHz": 1.65}, "O11": {"Vzz_1e21_V_per_m2": -9.62, "asymmetry": 0.27, "isotope": "17O", "quadrupole_coupling_size_MHz": 5.95, "highest_NQR_line_MHz": 1.76}, "O12": {"Vzz_1e21_V_per_m2": -9.5, "asymmetry": 0.28, "isotope": "17O", "quadrupole_coupling_size_MHz": 5.88, "highest_NQR_line_MHz": 1.74}, "N1": {"Vzz_1e21_V_per_m2": -5.25, "asymmetry": 0.2, "isotope": "14N", "quadrupole_coupling_size_MHz": 2.59, "highest_NQR_line_MHz": 2.08}, "N2": {"Vzz_1e21_V_per_m2": -5.88, "asymmetry": 0.11, "isotope": "14N", "quadrupole_coupling_size_MHz": 2.91, "highest_NQR_line_MHz": 2.26}, "N3": {"Vzz_1e21_V_per_m2": -5.23, "asymmetry": 0.24, "isotope": "14N", "quadrupole_coupling_size_MHz": 2.58, "highest_NQR_line_MHz": 2.09}, "N4": {"Vzz_1e21_V_per_m2": -4.87, "asymmetry": 0.15, "isotope": "14N", "quadrupole_coupling_size_MHz": 2.41, "highest_NQR_line_MHz": 1.9}}}, "structure": {"cell": {"a": 6.086, "b": 8.268, "c": 8.33, "alpha": 60.58, "beta": 89.37, "gamma": 89.23}, "sites": [["Ga", "1a", 0, 0, 0], ["Ga", "1a", 0.0007, 0.3965, 0.9453], ["Ga", "1a", 0.006, 0.3357, 0.5935], ["Ga", "1a", 0.2069, 0.1692, 0.3393], ["Ga", "1a", 0.2132, 0.7488, 0.4132], ["Ga", "1a", 0.2177, 0.8167, 0.7653], ["Ga", "1a", 0.5166, 0.4741, 0.014], ["Ga", "1a", 0.5167, 0.8295, 0.0805], ["Ga", "1a", 0.5187, 0.4128, 0.4288], ["Ga", "1a", 0.7122, 0.6528, 0.5982], ["Ga", "1a", 0.7166, 0.0004, 0.6754], ["Ga", "1a", 0.7242, 0.0773, 0.2539], ["O", "1a", 0.0876, 0.2446, 0.8383], ["O", "1a", 0.2201, 0.908, 0.5117], ["O", "1a", 0.2359, 0.8672, 0.1587], ["O", "1a", 0.2419, 0.5614, 0.892], ["O", "1a", 0.2455, 0.2926, 0.4758], ["O", "1a", 0.4704, 0.6069, 0.4878], ["O", "1a", 0.4711, 0.8939, 0.8303], ["O", "1a", 0.4717, 0.2292, 0.2072], ["O", "1a", 0.5277, 0.5728, 0.1744], ["O", "1a", 0.7101, 0.9081, 0.5112], ["O", "1a", 0.9759, 0.5947, 0.5077], ["O", "1a", 0.9768, 0.9146, 0.8228], ["N", "1a", 0.7372, 0.9465, 0.1254], ["N", "1a", 0.7401, 0.2538, 0.5609], ["N", "1a", 0.74, 0.5252, 0.8482], ["N", "1a", 0.9729, 0.2228, 0.1914]], "relaxed_in": "r²SCAN", "starting_structure": "a calculated one from the Alexandria database"}, "ground_state": {"method": "r²SCAN", "program": "dft", "energy_above_hull_meV_per_atom": 82, "magnetic_order": "none"}, "notes_on_the_results": {"notes": ["By Löwdin's projections, Ga4's p orbital along the axis of Vzz holds 0.47 electrons, and the two across it 0.40 each on average; Ga8's p orbital along the axis of Vzz holds 0.47 electrons, and the two across it 0.39 each on average; Ga9's p orbital along the axis of Vzz holds 0.47 electrons, and the two across it 0.39 each on average. These counts move charge from anions to cations, so they compare only between sites with like neighbours, and to about 0.03 electron. In our tests an imbalance of under 0.2 electron followed the gradient poorly.", "Where the asymmetry is near 1, Vzz's sign and axis say little.", "The remaining notes are on the crystal's structure and ground state.", "Another structure of this formula, one from the Materials Project in space group R-3m, lies 33 meV per atom below the crystal."]}, "run_times": {"this_property": ["r²SCAN single point with electric field gradients (28 atoms, 120 k-points): 72 s on 16 vCPUs (Intel Xeon).", "r²SCAN single point (28 atoms, 120 k-points): 61 s on 16 vCPUs (Intel Xeon).", "Together these used 35 vCPU-minutes."]}}